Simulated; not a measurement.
{"formula": "K2VBr2F4", "space_group": "Fmmm", "property": "effective masses", "method": {"name": "r²SCAN+U without spin–orbit coupling or phonons, as the bare bands' conductivity masses, averaged over each edge's carriers at 300 K", "program": "The DFT code and BoltzTraP2 26.3.1"}, "notes": ["A carrier's mass is the harmonic mean over directions.", "The distance to the next band is the least at one k-point, among the states within 0.1 eV of the edge.", "A density-of-states mass is that of one band with both spins which would hold as many carriers.", "The moments are held in their order, which a real crystal may have lost at 300 K. Another order, even of nearly the same energy, can halve or double a heavy mass.", "Values are capped at 50 mₑ. A heavier mass is only rough, and the interpolation's noise can make it far too light.", "These masses can depend strongly on the U, and with the same U two codes differed by a quarter in one of our tests. Real carriers in such a crystal may hop as small polarons, which are left out.", "Coordinates of k are in the reciprocal axes of the conventional cell.", "The remaining notes are on the crystal's structure and ground state.", "In our tests on five chlorides and bromides, the gap in r²SCAN with a U was up to 1.5 eV too narrow. We have tested no fluoride, whose gap may be several eV too narrow.", "r²SCAN+U can choose the wrong magnetic order, or give one to a crystal that really has none.", "A U can give moments to a compound with one d electron that really has none, as it does the metal SrVO₃, and VO₂, whose ions really pair."], "caution": "Some of these results are doubtful; see the notes after them.", "structure": {"cell": {"a": 8.78, "b": 9.564, "c": 9.583}, "sites": [["K", "8f", 0.25, 0.25, 0.25], ["V", "4a", 0, 0, 0], ["Br", "8g", 0.2887, 0, 0], ["F", "16m", 0, 0.1328, 0.1372]], "relaxed_in": "r²SCAN+U (U = 1 eV on V)", "starting_structure": "a calculated one, made by putting other elements into a structure from the Materials Project or the Crystallography Open Database and relaxing it with the learned potential PET-OMat"}, "values": {"electron_mass_mₑ": 36, "electron_masses_by_direction_mₑ": {"along a": 30, "along c": 31, "along b": "over 50"}, "electron_density_of_states_mass_mₑ": 12, "effective_density_of_conduction_states_at_300_K_per_cm3": 1e+21, "conduction_bottom_at": "zone-boundary point k = (0, 1, 0)", "distance_to_the_next_conduction_band_of_its_spin_eV": 0.23, "distance_to_the_conduction_bottom_of_the_other_spin_eV": 0.7, "hole_mass_mₑ": 7.0, "hole_masses_by_direction_mₑ": {"along a": 4.6, "along b": 5.3, "along c": 45}, "hole_density_of_states_mass_mₑ": 4.4, "effective_density_of_valence_states_at_300_K_per_cm3": 2.3e+20, "valence_top_at": "zone-boundary point k = (1, 0, 0)", "distance_to_the_next_valence_band_of_its_spin_eV": 0.62, "distance_to_the_valence_top_of_the_other_spin_eV": 0.72}, "ground_state": {"method": "r²SCAN+U", "program": "dft", "energy_above_hull_meV_per_atom": 8, "magnetic_order": "ferromagnetic", "kind_of_order_is_decided_in_this_method": false}, "notes_on_the_results": {"notes": ["Electrons, whose edge lies at the zone-boundary point k = (0, 1, 0): 29.7 mₑ along a, 31.1 along c and 54 along b, with a harmonic mean of 35.6. Their density-of-states mass, that of one band with both spins which would hold as many carriers as all their valleys do, is 12.0 mₑ. At the edge's own wavevector, the next band of its spin lies 0.24 eV higher. Among the states within 0.1 eV of the edge, that vertical distance falls to about 0.23 eV. The other spin's edge lies about 0.70 eV higher.", "The gap of these bands, 1.39 eV, is well under HSE06's, 2.82, but HSE06 can overstate the gaps of such compounds, so either may be the nearer.", "The remaining notes are on the crystal's structure and ground state.", "The crystal's structure is within 0.1 Å of space group I4/mmm.", "The magnetic order is undecided, since the lowest states are too close to rank with confidence.", "The gap depends on the order: in r²SCAN+U and on the same k-points, another state, with opposed spins and no net moment, has a gap that is 0.08 eV wider."], "on_the_method": {"known_error": "We have no test on magnets or on bands as narrow as its electrons' and holes', whose masses depend strongly on the functional and the U, and whose real carriers often hop as small polarons."}}, "run_times": {"this_property": ["r²SCAN+U single point with band energies, 4 runs (9 atoms, 6×6×6 k-mesh, spin-polarised): from 12 s (bands at 117 k-points) to 24 s (bands at 320 k-points) on 16 vCPUs (AMD EPYC), summing to 66 s.", "BoltzTraP2, band interpolation and Boltzmann transport (9 atoms, 3 bands, 135 irreducible k-points): 4 s on 4 vCPUs (Intel Xeon).", "Together these used 18 vCPU-minutes."]}}